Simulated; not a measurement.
{"property": "adsorption energy", "adsorbate": "W(NtBu)2(NMe2)2", "adsorbate_name": "bis(tert-butylimido)bis(dimethylamido)tungsten", "adsorbate_formula": "C12H30N4W", "surface": "bare W(110)", "series": ["Adsorption of compounds of W on bare W(110), changing the ligands", "Adsorption of W(NtBu)2(NMe2)2 on the close-packed faces of bare metals, changing the metal", "Adsorption of W(NtBu)2(NMe2)2 on the metals, nitrides and oxides that meet in selective deposition, changing the surface"], "definition": "The energy of the slab with one adsorbate, less those of the relaxed clean slab and the free adsorbate, so that a negative one means binding. It has no zero-point, thermal or spin–orbit term.", "method": "Plane-wave PAW DFT, with a dipole correction and Gaussian smearing of 0.2 eV, extrapolated to none. r²SCAN+rVV10 relaxed the slabs at a cutoff of 570 eV with a shifted 2×2 mesh, and their energies are single points with a shifted 3×3 mesh. rev-vdW-DF2 and vdW-DF2 each relaxed the lowest structure and its references again, with no search of its own (so a looser form may be lower in it) and with the slab scaled to its own lattice, at 510 eV (570 for vdW-DF2). The free adsorbate is in a box, at Γ with 0.01 eV of smearing, relaxed from a conformer that the learned potential OrbMol chose. The DFT code's cutoffs are the middle of a smooth edge, and its single points have its search for lower electronic states. The slab's runs have no spin, and that with the adsorbate was tested for a magnetic state.", "slab": "The slab was cut from the bulk crystal, with 4 atomic layers. The lowest 2 are held at the bulk's places. Its pattern was then repeated in a wider cell. Its cell has 84 W, and one adsorbate on one side, which is 0.67 per nm².", "search": "The learned potential PET-MAD with D3 and another learned potential proposed poses from 240 starts and 48 further moves. DFT took a few steps in 10 trials, and went on to relax 3. The search was for the whole molecule, and didn't look for its reactions, whose products may lie much lower. Starts were put in contact, so a barrier may lie between the gas and a structure here.", "known_errors": "Against 16 measured energies of NH₃ and small organic molecules on Cu, Ag, Au and Pt, r²SCAN+rVV10 failed our check. It missed them by 0.22 eV on average (31% of their mean), always binding too strongly, and changes between like cases by 0.22 eV (42%). The other methods' errors in the energies were 11% in rev-vdW-DF2, 34% in vdW-DF2 and 55% in RPBE (4 cases). None of those adsorbates had W. Against the RPA on its own structures, on Cu, Ru, Mo and TiN, r²SCAN+rVV10 bound molecules more strongly by 0.42 eV on average (44%, in 38 cases), and atoms and radicals by 0.45 eV (12%, in 17). rev-vdW-DF2 did so by 21% and 13%. In 70 random cases, two searches that were at least as thorough as this one differed by over 0.05 eV in five (by up to 1.2 eV, or about 50%), and in a sixth only one of them found a minimum with the molecule whole. So a lower structure is missed in a few per cent or more. In 25 cases, 1.3 to 2 times the area moved the energy by 0.02 eV on average (1%), and 0.19 at most. On ten metallic faces two more held layers moved CO's and O's energies by 0.06 eV on average (2%), and by 0.13 at most.", "doubts": ["Some of these results are doubtful; see the notes after them."], "adsorption_energy_eV": {"r²SCAN+rVV10": -5.08, "rev-vdW-DF2": -4.46, "vdW-DF2": null}, "why_null": {"vdW-DF2": "It didn't keep this form in that functional. It is split into C10H24N3W (bonded to the surface's W) and C2H6N (bonded to the surface's W). Within the adsorbate 1 W–N bond opened."}, "agreement": "The 2 functionals agree on the sign. They span 0.62 eV, or 12% of r²SCAN+rVV10's value.", "lower_product_from_another_start": {"about": "So in r²SCAN+rVV10 the whole adsorbate is at best metastable. The barrier to this wasn't calculated and may be high, and other products may lie lower.", "binding": "It is split into C10H24N3W (bonded to the surface's W) and C2H6N (bonded to the surface's W). Within the adsorbate 1 W–N bond opened.", "energy_from_the_same_zero_eV": {"r²SCAN+rVV10": -5.56, "rev-vdW-DF2": -4.92, "vdW-DF2": -3.11}}, "in_r²SCAN+rVV10": {"geometry": {"about": "A bond here is a distance within 0.4 Å of the sum of two covalent radii, or 0.3 Å with H.", "binding": "Its W is bonded to 1 W of the surface; 3 of its N are each bonded to 1 W of the surface.", "bonds_to_the_surface": {"adsorbate W (which had bonds to 4 N) to surface W": {"ang": [2.65], "bond_index_ICOBI": [0.81]}, "adsorbate N (which had bonds to 1 C and 1 W) to surface W": {"ang": [1.97, 1.98], "bond_index_ICOBI": [0.86, 0.9]}, "adsorbate N (which had bonds to 2 C and 1 W) to surface W": {"ang": [2.17], "bond_index_ICOBI": [0.54]}}, "height_of_its_lowest_N_over_the_outermost_W_ang": 2.13, "its_most_changed_bonds_free_and_adsorbed_ang": {"W–N": [[1.965, 2.466], [1.766, 2.017], [1.766, 1.981], [1.965, 1.988]], "C–N": [[1.436, 1.485], [1.437, 1.483], [1.45, 1.466], [1.451, 1.465]], "C–H": [[1.091, 1.111], [1.091, 1.109], [1.098, 1.113], [1.091, 1.105]]}, "largest_move_in_the_slab_but_for_H_ang": {"W": 0.3}, "shortest_distance_to_its_periodic_images_ang": 4.42}, "parts_of_the_energy_eV": {"straining_the_slab": 0.96, "straining_the_adsorbate": 7.03, "between_its_periodic_images_without_the_slab": -0.02, "joining_the_two_in_those_shapes": -13.05}, "rVV10's_term_within_the_whole_eV": -1.77, "bader_charges_e": {"net_on_the_adsorbate's_atoms": -1.39, "at_its_closest_bonds_before_and_after": {"adsorbate W (which had bonds to 4 N)": [2.5, 1.51], "adsorbate N (which had bonds to 1 C and 1 W)": [-1.24, -1.24], "adsorbate N (which had bonds to 2 C and 1 W)": [-1.22, -1.18], "surface W": [-0.06, 0.02]}}, "dipole_of_the_free_adsorbate_debye": 0.48, "work_function_clean_and_covered_eV": [4.99, 3.4], "d_band_centre_of_the_clean_site_from_the_fermi_level_eV": {"W": 0.01}, "other_relaxed_structures": [{"binding": "3 of its N are each bonded to 1 W of the surface; 1 of its H is bonded to 1 W of the surface.", "closest_bonds": ["adsorbate N (which had bonds to 1 C and 1 W) to surface W, 2.14 Å", "adsorbate N (which had bonds to 2 C and 1 W) to surface W, 2.20 Å"], "energy_from_the_same_zero_eV": -4.27}], "structure": {"about": "In Å, from the slab's nearest atom, with z along the outward normal.", "cell_ang": [[12.938, 0.0, 0.0], [-5.986, 11.47, 0.0], [0.0, 0.0, 31.0]], "adsorbate": ["W 1.51 -1.18 2.10", "C 0.65 -5.15 2.95", "C -0.11 -3.82 3.12", "C 0.12 -3.33 4.55", "C -1.60 -4.13 2.94", "N 0.38 -2.85 2.10", "H 1.72 -5.01 2.89", "H 0.29 -5.70 2.05", "H 0.42 -5.83 3.78", "H -0.42 -2.40 4.74", "H -0.24 -4.08 5.26", "H 1.18 -3.15 4.73", "H -1.76 -4.65 1.98", "H -2.24 -3.25 2.99", "H -1.93 -4.84 3.70", "C -0.22 0.46 4.41", "C -0.95 0.45 3.06", "C -2.07 -0.59 3.14", "C -1.59 1.81 2.85", "N -0.02 0.07 1.97", "H 0.32 -0.48 4.57", "H 0.48 1.29 4.48", "H -0.94 0.56 5.23", "H -2.66 -0.60 2.21", "H -1.65 -1.57 3.30", "H -2.77 -0.36 3.95", "H -0.88 2.59 2.56", "H -2.10 2.14 3.76", "H -2.39 1.78 2.09", "C 3.02 -1.11 4.73", "N 2.79 -1.81 3.48", "C 3.56 -3.04 3.45", "H 4.10 -0.98 4.92", "H 2.55 -0.12 4.72", "H 2.61 -1.67 5.58", "H 4.64 -2.82 3.48", "H 3.37 -3.60 2.54", "H 3.33 -3.68 4.31", "C 4.14 0.85 2.63", "N 2.76 0.94 2.15", "C 2.21 2.13 2.80", "H 4.20 0.96 3.72", "H 4.77 1.68 2.23", "H 4.60 -0.11 2.35", "H 2.32 2.08 3.89", "H 1.16 2.25 2.55", "H 2.75 3.04 2.48"], "nearest_atoms_of_the_slab": ["W 0.00 0.00 0.00", "W 0.32 -2.82 0.12", "W 2.60 0.95 -0.01", "W 0.48 -5.56 -0.17", "W -2.23 -3.93 -0.15", "W -2.65 1.58 -0.22", "W 5.12 2.09 -0.17", "W -2.45 -1.18 -0.20", "W 2.80 -1.72 -0.16", "W 5.32 -0.65 -0.21", "W 2.40 3.74 -0.18", "W -0.12 2.69 -0.22", "W 3.00 -4.45 -0.23", "W -2.05 -6.66 -0.19", "W 0.65 -8.28 -0.18", "W -2.82 4.30 -0.20", "W 5.49 -3.36 -0.20", "W -5.13 0.47 -0.19", "W -4.75 -5.01 -0.17", "W -4.94 -2.29 -0.18"]}}, "as_the_other_functionals_relaxed_it": {"rev-vdW-DF2": {"lattice_longer_by_percent": 0.3, "bond_from_its_W_to_W_ang": 2.67}}, "orbital_levels_from_the_vacuum_eV": {"about": "An empty level within 1.2 eV of the vacuum is left out.", "r²SCAN+rVV10": {"free_adsorbate": {"highest_filled": -4.67}}}, "notes_on_the_results": {"doubts": ["It counts as whole, but has 1 W–N bond stretched by over 18%, and so has gone part of the way to a reaction."]}, "runs_below": "They are those on the slab with its adsorbate, and any that ran out of memory. The references' had like inputs, and are left out with their warnings. The first steps were stopped after six on purpose, which the DFT code can call a failure.", "run_times": ["relaxations with a learned potential, and not DFT (131 atoms): 41 s on one shared H100.", "search for poses with the learned potential PET-MAD-S 1.6.0 and D3 (131 atoms): 1,503 s on 16 vCPUs (Intel Xeon).", "r²SCAN+rVV10 first steps from several poses in the DFT code, 3 runs (131 atoms): 1,668 to 2,719 s each on 8 vCPUs (AMD EPYC).", "r²SCAN+rVV10 relaxation, 3 runs (131 atoms): 1,389 to 2,713 s each on 8 vCPUs (AMD EPYC, Intel Xeon).", "r²SCAN+rVV10 single point (131 atoms): 1,289 s on 32 vCPUs (AMD EPYC).", "r²SCAN+rVV10 single point, 2 runs (131 atoms): 542 to 580 s each on 16 vCPUs (AMD EPYC).", "rev-vdW-DF2 relaxation, 2 runs (131 atoms): 1,513 to 1,564 s each on 8 vCPUs (AMD EPYC).", "rev-vdW-DF2 single point, 2 runs (131 atoms): 136 to 163 s each on 16 vCPUs (AMD EPYC).", "run in the DFT code that needed more memory, 2 runs: 146 to 148 s each on 8 vCPUs (AMD EPYC).", "vdW-DF2 relaxation, 2 runs (131 atoms): 557 to 574 s each on 16 vCPUs (AMD EPYC).", "vdW-DF2 single point, 2 runs (131 atoms): 234 to 272 s each on 16 vCPUs (AMD EPYC)."]}